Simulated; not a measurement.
{"formula": "MgCdTe2", "space_group": "P-4m2", "property": "point defect", "of": {"defect": "Te on Cd's site"}, "method": {"name": "r²SCAN+rVV10 supercell at one k-point, searched from several starting structures in PBEsol, corrected for its size, and set against HSE06's band edges", "program": "VASP 6.6.1, with our DFT code for the band edges and the permittivity, and pydefect 0.10.1 for the correction", "known_error": "This sort of defect wasn't checked systematically, but donors' levels deeper than 0.1 eV were 0.4 eV from measured ones on average, and anion vacancies' 0.6 eV; formation energies were 0.5 eV off for Schottky and Frenkel pairs, nearly all in halides, and a like calculation of neutral oxygen vacancies was 0.8 eV off."}, "notes": ["Charges from +4 to −2 were calculated, in a supercell of 48 atoms whose images lie 12.1 Å apart. There, at one mean-value k-point, away from Γ, VASP relaxed 27 defect structures with PBEsol, and then, with r²SCAN+rVV10, the best at each charge that the defect held. A relaxation stops, often at its first step in the second functional, once it is predicted to gain under 4 meV more in the first or 8 meV in the second, and that gain is counted. One that runs out of steps may have up to 50 meV left. The size correction (after Kumagai and Oba) uses a static permittivity of 8.6 to 8.7 by axis.", "Only the nearest neighbours are listed, so longer bonds may be left out.", "The remaining notes are on the crystal's structure and ground state.", "The gap in r²SCAN+rVV10 is typically 20 to 30% too narrow, by our tests.", "With spin–orbit coupling a gap in r²SCAN+rVV10 is usually too narrow, so it needn't be nearer the real one than the gap without."], "caution": "Some of these results are doubtful; see the notes after them.", "structure": {"cell": {"a": 4.589, "c": 6.454}, "sites": [["Mg", "1a", 0, 0, 0], ["Cd", "1c", 0.5, 0.5, 0.5], ["Te", "2g", 0, 0.5, 0.2445]], "relaxed_in": "r²SCAN+rVV10", "starting_structure": "a calculated one from the Materials Project"}, "values": {"host_band_gap_eV": 2.37, "stable_charges": [2, 1, 0, -2], "further_charges_may_be_stable": true, "transition_levels": [{"charges": "+2/+1", "above_valence_band_eV": 0.27, "below_conduction_band_eV": 2.1}, {"charges": "+1/0", "above_valence_band_eV": 0.68, "below_conduction_band_eV": 1.68}, {"charges": "0/-2", "above_valence_band_eV": 1.66, "below_conduction_band_eV": 0.71}], "formation_energy_with_fermi_level_at_valence_band_top_eV": {"+2": 0.69, "+1": 0.96, "0": 1.64, "-1": 3.3, "-2": 4.96}, "formation_energy_with_fermi_level_in_mid_gap_eV": 1.64, "growth_for_these_energies": {"favours_the_defect": "most", "chemical_potentials_from_elements_at_0_K_eV": {"Te": -0.09, "Cd": -0.94}, "in_equilibrium_with": ["solid CdTe from the Materials Project", "solid MgTe from the Materials Project", "solid MgTe₂ from the Materials Project"]}, "opposite_growth": {"chemical_potentials_from_elements_at_0_K_eV": {"Te": -1.03, "Cd": 0.0}, "in_equilibrium_with": ["elemental Cd", "solid CdTe from the Materials Project"], "adds_to_formation_energy_eV": 1.89}, "unpaired_electrons": {"+2": 0, "+1": 1, "0": 0, "-2": 0}, "capture_of_a_carrier": {"charge_before": -2, "captures": "hole", "zero_phonon_line_eV": 1.66, "relaxation_energy_eV": 0.39, "mean_phonon_energy_meV": 16, "huang_rhys_factor": 24.5, "classical_barrier_to_nonradiative_capture_eV": 1.02, "emission_peak_if_radiative_eV": 1.27, "emission_width_at_300_K_eV": 0.34}}, "ground_state": {"method": "r²SCAN+rVV10", "program": "our DFT code", "energy_above_hull_meV_per_atom": 3, "magnetic_order": "none"}, "notes_on_the_results": {"notes": ["Aligned by the mean electrostatic potential, HSE06's valence-band top lies 0.25 eV below r²SCAN+rVV10's, and its conduction-band bottom 0.12 eV above r²SCAN+rVV10's, whose gap is 2.00 eV with the supercell's settings. These values leave out spin–orbit coupling, which narrows the ground state's gap by 0.25 eV. Unless it is said below, a deep level stays put while those edges move, so its depth changes by that edge's shift.", "The level (0/−2) takes more than one electron at once, but there the charge −1 lies 0.00 eV higher, so near that a negative U isn't shown.", "At a charge of +2, it has 4 Te at 2.96 Å, where Cd had 4 Te at 2.83 Å. At a charge of +1, with one unpaired electron and 87% of the atoms' spin on two Te, it has 4 Te at 2.94 to 3.37 Å, where Cd had 4 Te at 2.83 Å, and lies 0.6 Å off the site. At a charge of 0, it has 3 Te at 2.95 Å, where Cd had 4 Te at 2.83 Å (of which 1 Te is now 3.75 Å away), and lies 1.1 Å off the site. At a charge of −2, it has 2 Mg at 2.87 Å and 2 Te at 2.87 to 3.09 Å, where Cd had 4 Te at 2.83 Å (of which 2 Te are now 3.93 to 3.96 Å away), and lies 1.8 Å off the site, and one Te atom has moved 1.4 Å away from the defect's site.", "These energies put the crystal 3 meV per atom above its competing phases of other formulas, which is within the functional's error, so it is taken as level with them, which narrows the chemical potentials' range or fixes them.", "At a charge of −2 the defect can capture a hole from the valence-band top, which frees 1.66 eV. The atoms then move, by 9.0 amu^½ Å in mass-weighted distance, and give 0.39 eV to phonons, so the emission peaks at 1.27 eV. Of that relaxation, 0.08 eV is the correction for the cell's size, mostly for the ions' polarisation beyond it. The motion and its forces are only those within the cell. By the forces that set off that motion, the phonons' mean energy is 16 meV, and so the Huang–Rhys factor is 25. That makes the band 0.19 eV wide at half its height in the cold, and 0.34 eV at 300 K. The two states' parabolas cross 1.0 eV up, which is the classical barrier to capture without light. Any error in HSE06's gap passes into these energies. This capture is at the level (−1/−2), 1.66 eV above the valence-band top and 0.71 eV below the conduction-band bottom. That isn't among the levels above, since the state at a charge of −1 misses being stable by 0.00 eV where it comes nearest. In that state, with one unpaired electron and 81% of the atoms' spin on two Te, it has 3 Te at 2.88 to 3.40 Å and 1 Mg at 3.11 Å, where Cd had 4 Te at 2.83 Å (of which 1 Te is now 3.87 Å away), and lies 1.5 Å off the site, and one Te atom has moved 1.0 Å away from the defect's site. Stiff modes rule the phonons' mean energy, so the Huang–Rhys factor is a lower bound. In our tests in GaN, this method's emission peaks were 0.15 to 0.9 eV too low.", "That near the valence-band top, and at so high a charge, (+2/+1) may not lie in the gap at all, given the error of the correction for the cell's size."]}, "run_times": {"this_property": ["Our DFT code, r²SCAN single point, 2 runs (4 atoms): 6 s (64 k-points) and 6 s (256 k-points) on 4 vCPUs (AMD EPYC).", "Our DFT code, r²SCAN single point with band energies, 3 runs (4 atoms): from 4 s (245 k-points, bands at 4 k-points) to 9 s (64 k-points, bands at 66 k-points) on 4 vCPUs, summing to 19 s.", "Our DFT code, HSE06 single point with band energies (4 atoms, 64 k-points, bands at 1 k-point): 11 s on 16 vCPUs (AMD EPYC).", "Our DFT code, r²SCAN DFPT Γ-point phonons, permittivity and Born charges with their ground state (4 atoms, 108 k-points, further k-points of its own for the field's response): 1.9 min on 4 vCPUs (Intel Xeon Platinum 8259CL).", "pydefect, finite-size charge corrections, 27 runs: 2 to 4 s each on 4 vCPUs, summing to 58 s.", "Its runs, timed or not, include those on the perfect crystal, and any on an element, but not those behind its hull of competing phases."]}}